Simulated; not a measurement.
{"formula": "Cs2AuHgCl", "space_group": "P4/nmm", "property": "Mössbauer parameters", "of": {"nucleus": "197Au"}, "method": {"name": "r²SCAN+rVV10", "program": "dft", "known_error": "Those of linear gold(I) were 11 to 38% too small, and those of square-planar gold(III) up to 1.9 mm/s off, most of all where the measured one is near zero."}, "notes": ["Spin–orbit coupling is left out, which can move the gradients at and beside Au and Hg. In our tests it moved some heavy elements' by next to nothing, and Bi's in Bi₂Se₃ by over half.", "The line was fitted to shifts from −1.47 to +2.45 mm/s, so one outside that range may be further off.", "The remaining notes are on the crystal's structure and ground state.", "Without spin–orbit coupling, a narrow gap in r²SCAN+rVV10 of a compound of Sb, Te, Hg or Tl can be too wide as well as too narrow.", "With spin–orbit coupling a gap in r²SCAN+rVV10 is usually too narrow, so it needn't be nearer the real one than the gap without."], "structure": {"origin_choice": 2, "cell": {"a": 4.909, "c": 15.456}, "sites": [["Cs", "2c", 0.25, 0.25, 0.1807], ["Cs", "2c", 0.25, 0.25, 0.6201], ["Au", "2c", 0.25, 0.25, 0.8869], ["Hg", "2a", 0.75, 0.25, 0], ["Cl", "2c", 0.25, 0.25, 0.3992]], "relaxed_in": "r²SCAN+rVV10", "starting_structure": "a calculated one from the Alexandria database"}, "values": {"sites": {"Au": {"isomer_shift_mm_per_s": null, "quadrupole_splitting_mm_per_s": -0.44, "Vzz_1e21_V_per_m2": -4.15, "asymmetry": 0, "Vzz_axis": "along c"}}}, "ground_state": {"method": "r²SCAN+rVV10", "program": "dft", "energy_above_hull_meV_per_atom": 51, "magnetic_order": "none"}, "notes_on_the_results": {"notes": ["The parameters are for atoms at rest. Velocities are for the γ ray of 77.3 keV. The splitting has the sign of eQVzz, for the ground level's tabulated quadrupole moment Q of +547 mb (Stone, IAEA, INDC(NDS)-0833, 2021).", "At Au the isomer shift comes out as +6.64 mm/s.", "By Löwdin's projections in the DFT code, Au's d orbitals hold 9.81 electrons, and dxy + dx²−y² − (dxz + dyz)/2 − dz² is −0.01, with z along the axis of Vzz. These counts move charge from anions to cations, so they compare only between sites with like neighbours, and to about 0.03 electron. A positive imbalance makes Vzz more positive, but uneven p orbitals, which aren't counted, often outweigh it.", "The isomer shift is against a source in Pt, from the density at the nucleus by a straight line that is fitted to the measured shifts of 12 sites. It misses those by nearly a fifth of their range, so the shift isn't given as a value."]}, "run_times": {"this_property": ["r²SCAN+rVV10 single point with electric field gradients (10 atoms, 128 k-points): 26 s on 4 vCPUs (Intel Xeon).", "r²SCAN+rVV10 single point (10 atoms, 128 k-points): 37 s on 4 vCPUs (Intel Xeon).", "Together these used 4.2 vCPU-minutes."]}}